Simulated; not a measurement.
{"material": "amorphous HfTiO₄ on InAlAs₂", "family": "amorphous insulators on silicon, germanium and other cubic channels", "design": {"channel": "InAlAs2", "host": "Ti", "guest": "Hf", "share": 0.5, "nitrogen": 0}, "what": "one periodic stack of amorphous HfTiO₄ and InAlAs₂(001), with two interfaces", "formula": "Al24Hf23In24Ti23As40O104", "method": "A stack is periodic, with two abrupt interfaces on InAlAs₂(001), and has no native oxide, interlayer, hydrogen or fixed charge. Both of the channel's faces end in Al and In. The insulator has just enough extra anions to take the electrons of the faces' cut bonds. The channel is an unstrained, ordered cell of eight atoms, and not a random alloy. The insulator was melted and quenched between the faces by the learned potential PET-MAD, with every mass set to 25 u, under restraints that keep the channel whole, its back bonds free of anions, the anions apart and the film unpolarised. Then r²SCAN relaxed it for up to about eight steps at one k-point, with the channel's inner planes held, and lined up the two sides by the potentials at their atoms. The insulator's edges are medians over 6 cells of the glass alone, which PET-MAD quenched and r²SCAN relaxed. They are from PBE0 with 1/ε∞ of exact exchange, in one snapshot of PET-MAD's zero-point and 300 K vibrations. The channel's edges are HSE06's at r²SCAN's lattice, with the valence edge raised as spin–orbit coupling raises r²SCAN's. The code is our DFT code, but for the channel's lattice and spin–orbit shift and the glass's ε∞, which are VASP's.", "check_against_measurements": {"summary": "This method failed its check, against internal photoemission from one group on 12 channels and photoemission from seven groups on silicon. Between channels, a change in the insulator's conduction edge over the channel's valence edge was 0.68 eV off (root mean square), where 0.5 was allowed and predicting no change gives 0.70. A change of insulator was 0.69 eV off for electrons, against 0.64, and 0.87 for holes, against 0.92. Without silica, both were about twice as far off as predicting no change. Against internal photoemission, the conduction edges of insulators other than silica lay 0.5 eV too low on silicon, on average, and 0.5 eV too high on germanium. Barriers for holes were 0.7 eV too high on average, and Al₂O₃'s and HfO₂'s on silicon 0.9 to 2.3 eV too high. Nine of the alloy channels weren't compared, SiGe among them. The channel's gap, which the barrier for electrons subtracts, is unchecked, as are the density, the permittivity and the bonds.", "properties": {}}, "caveats": ["The potential feels no long-range field, and it sets where the ions near the interface end up, and so the interface's dipole. Melting eight pairs again in r²SCAN moved their mean barriers by up to 0.7 eV, and the standard errors leave that out.", "A stack has a gap if r²SCAN gives it over 0.3 eV at its one k-point. The others are averaged in, and the mean is unsound if they are the majority.", "By our own rule, a cell is partly crystallised if its cations' strongest Bragg peak is over half a perfect crystal's. Glassy ones have 0.15 to 0.4 of it, and some lie between.", "The hybrid's gaps of these glasses can miss those of real films by about 2 eV either way. Silica's is 9.9 eV against a measured 8.9 (Afanas'ev and Stesmans, 2000)."], "this_stack": {"electron_barrier_ev": 0.518, "hole_barrier_ev": 3.249, "r2scan_gap_at_one_k_point_ev": 0.867}, "mean_of_all_stacks": {"electron_barrier_ev": 0.776, "hole_barrier_ev": 2.992, "percent_with_a_gap": 100.0}, "partly_crystallised": false, "strongest_bragg_peak_of_the_cations": 0.21, "mean_atom_of_the_channel_faces": {"bonds_to_insulator_anions": 2.125, "bonds_to_insulator_cations": 0.0, "bonds_along_the_face": 0.0, "share_with_under_four_bonds": 0.062}, "largest_force_left_ev_angstrom": 0.115, "quench_ps": 13.8, "structure_from_learned_potential": {"lattice_angstrom": [[11.771, 0.0, 0.0], [0.0, 11.771, 0.0], [0.0, 0.0, 30.663]], "sites_fractional": [["Al", 0.9898, 0.0351, 0.4875], ["In", 0.2762, 0.2756, 0.4768], ["Al", 0.9703, 0.4867, 0.4776], ["In", 0.2933, 0.8002, 0.4735], ["Al", 0.5166, 0.9465, 0.5138], ["In", 0.752, 0.2799, 0.4715], ["Al", 0.4908, 0.5135, 0.4932], ["In", 0.7224, 0.7228, 0.4718], ["As", 0.1094, 0.3751, 0.433], ["As", 0.3956, 0.1217, 0.4355], ["As", 0.1082, 0.8905, 0.4395], ["As", 0.3881, 0.6278, 0.4348], ["As", 0.5937, 0.3841, 0.4304], ["As", 0.8893, 0.1405, 0.4296], ["As", 0.6027, 0.8827, 0.4373], ["As", 0.8877, 0.6288, 0.4279], ["Al", 0.0056, 0.2534, 0.3819], ["In", 0.2522, 0.0111, 0.3866], ["Al", 0.0059, 0.7574, 0.3852], ["In", 0.2495, 0.5027, 0.3857], ["Al", 0.4959, 0.2467, 0.3842], ["In", 0.7491, 0.0011, 0.3873], ["Al", 0.5013, 0.7524, 0.3851], ["In", 0.7447, 0.496, 0.3842], ["As", 0.1142, 0.125, 0.3359], ["As", 0.3858, 0.375, 0.3359], ["As", 0.1142, 0.625, 0.3359], ["As", 0.3858, 0.875, 0.3359], ["As", 0.6142, 0.125, 0.3359], ["As", 0.8858, 0.375, 0.3359], ["As", 0.6142, 0.625, 0.3359], ["As", 0.8858, 0.875, 0.3359], ["Al", 0.0, 0.0, 0.2879], ["In", 0.25, 0.25, 0.2879], ["Al", 0.0, 0.5, 0.2879], ["In", 0.25, 0.75, 0.2879], ["Al", 0.5, 0.0, 0.2879], ["In", 0.75, 0.25, 0.2879], ["Al", 0.5, 0.5, 0.2879], ["In", 0.75, 0.75, 0.2879], ["As", 0.1142, 0.375, 0.2399], ["As", 0.3858, 0.125, 0.2399], ["As", 0.1142, 0.875, 0.2399], ["As", 0.3858, 0.625, 0.2399], ["As", 0.6142, 0.375, 0.2399], ["As", 0.8858, 0.125, 0.2399], ["As", 0.6142, 0.875, 0.2399], ["As", 0.8858, 0.625, 0.2399], ["Al", 0.0, 0.25, 0.1919], ["In", 0.25, 0.0, 0.1919], ["Al", 0.0, 0.75, 0.1919], ["In", 0.25, 0.5, 0.1919], ["Al", 0.5, 0.25, 0.1919], ["In", 0.75, 0.0, 0.1919], ["Al", 0.5, 0.75, 0.1919], ["In", 0.75, 0.5, 0.1919], ["As", 0.1142, 0.125, 0.144], ["As", 0.3858, 0.375, 0.144], ["As", 0.1142, 0.625, 0.144], ["As", 0.3858, 0.875, 0.144], ["As", 0.6142, 0.125, 0.144], ["As", 0.8858, 0.375, 0.144], ["As", 0.6142, 0.625, 0.144], ["As", 0.8858, 0.875, 0.144], ["Al", 0.0047, 0.9992, 0.0974], ["In", 0.2478, 0.2491, 0.0934], ["Al", 0.0001, 0.5013, 0.0932], ["In", 0.2589, 0.7345, 0.0955], ["Al", 0.5066, 0.9963, 0.0975], ["In", 0.7572, 0.2454, 0.0943], ["Al", 0.4996, 0.4965, 0.0989], ["In", 0.7518, 0.7482, 0.0958], ["As", 0.116, 0.3821, 0.0432], ["As", 0.396, 0.1178, 0.0503], ["As", 0.1127, 0.8682, 0.0515], ["As", 0.4048, 0.6196, 0.0493], ["As", 0.6091, 0.3705, 0.0515], ["As", 0.9025, 0.1236, 0.0468], ["As", 0.6119, 0.8685, 0.0467], ["As", 0.8853, 0.6313, 0.042], ["Al", 0.0072, 0.2545, 0.9935], ["In", 0.2887, 0.9512, 0.013], ["Al", 0.9929, 0.775, 0.9947], ["In", 0.2987, 0.4684, 0.0025], ["Al", 0.4924, 0.2545, 0.9991], ["In", 0.7751, 0.9751, 0.0075], ["Al", 0.5069, 0.7754, 0.9831], ["In", 0.6995, 0.5385, 0.0095], ["O", 0.1325, 0.8173, 0.7144], ["O", 0.0553, 0.5297, 0.5202], ["O", 0.5824, 0.6476, 0.9672], ["O", 0.8565, 0.0572, 0.8525], ["O", 0.021, 0.5737, 0.8384], ["O", 0.1148, 0.0566, 0.7225], ["O", 0.9436, 0.4494, 0.6936], ["O", 0.7053, 0.4589, 0.947], ["O", 0.3003, 0.0129, 0.95], ["O", 0.2209, 0.5331, 0.5836], ["Ti", 0.6672, 0.1314, 0.9195], ["Ti", 0.8054, 0.1991, 0.8337], ["O", 0.0935, 0.3205, 0.7258], ["O", 0.9701, 0.2741, 0.8664], ["Ti", 0.5612, 0.0237, 0.8157], ["O", 0.5292, 0.8904, 0.9471], ["O", 0.6735, 0.5977, 0.6022], ["O", 0.6456, 0.9243, 0.545], ["Hf", 0.4521, 0.5331, 0.7749], ["Hf", 0.6834, 0.9629, 0.7139], ["Hf", 0.5421, 0.2747, 0.7736], ["O", 0.6822, 0.8932, 0.8152], ["O", 0.5702, 0.7864, 0.6147], ["O", 0.703, 0.1523, 0.5132], ["O", 0.451, 0.5597, 0.5506], ["O", 0.0956, 0.7297, 0.9589], ["O", 0.1328, 0.7494, 0.8023], ["O", 0.9514, 0.174, 0.6923], ["Ti", 0.1664, 0.9261, 0.7592], ["O", 0.8156, 0.3524, 0.8121], ["O", 0.4497, 0.6864, 0.8132], ["Hf", 0.296, 0.7825, 0.8284], ["Ti", 0.459, 0.1319, 0.5831], ["O", 0.8096, 0.9471, 0.6036], ["O", 0.492, 0.2041, 0.7167], ["Hf", 0.4288, 0.9635, 0.9052], ["O", 0.4081, 0.6397, 0.7262], ["O", 0.3921, 0.3403, 0.9778], ["O", 0.9408, 0.9463, 0.6834], ["Ti", 0.0989, 0.2022, 0.5654], ["O", 0.3055, 0.815, 0.7628], ["O", 0.0884, 0.1087, 0.5195], ["O", 0.395, 0.3963, 0.507], ["O", 0.4676, 0.9051, 0.8363], ["O", 0.2848, 0.4112, 0.7092], ["O", 0.6728, 0.6483, 0.7895], ["Hf", 0.5025, 0.6173, 0.6066], ["Ti", 0.0548, 0.2157, 0.8213], ["O", 0.6129, 0.7149, 0.8775], ["O", 0.3496, 0.8804, 0.6842], ["Ti", 0.0355, 0.4352, 0.8644], ["O", 0.3523, 0.7875, 0.9824], ["O", 0.0159, 0.9578, 0.7821], ["O", 0.7786, 0.7072, 0.5373], ["O", 0.8138, 0.9994, 0.7575], ["O", 0.9948, 0.3069, 0.5621], ["O", 0.7746, 0.3935, 0.6427], ["O", 0.3037, 0.1762, 0.679], ["O", 0.4595, 0.502, 0.8847], ["O", 0.8926, 0.748, 0.7843], ["Ti", 0.212, 0.6652, 0.6199], ["Hf", 0.2472, 0.7201, 0.9364], ["O", 0.5256, 0.4253, 0.7197], ["O", 0.724, 0.7982, 0.7175], ["O", 0.5512, 0.0028, 0.754], ["Ti", 0.3031, 0.5145, 0.8776], ["O", 0.8865, 0.5135, 0.5843], ["O", 0.0452, 0.5686, 0.6345], ["O", 0.8911, 0.8646, 0.9704], ["O", 0.0551, 0.3745, 0.8035], ["O", 0.6028, 0.1465, 0.5972], ["O", 0.8404, 0.4309, 0.4983], ["O", 0.8131, 0.1767, 0.593], ["O", 0.0499, 0.982, 0.9217], ["O", 0.5843, 0.1817, 0.9634], ["O", 0.2426, 0.6563, 0.8718], ["Ti", 0.2865, 0.0946, 0.8195], ["Hf", 0.9179, 0.3653, 0.7509], ["Hf", 0.7345, 0.7953, 0.5898], ["O", 0.6687, 0.1674, 0.8073], ["O", 0.2122, 0.2263, 0.7967], ["Hf", 0.1279, 0.2013, 0.6766], ["O", 0.7287, 0.5632, 0.697], ["O", 0.3629, 0.7258, 0.6208], ["O", 0.2871, 0.5561, 0.9408], ["Hf", 0.2228, 0.3897, 0.7721], ["Ti", 0.7538, 0.0504, 0.5492], ["O", 0.7325, 0.5143, 0.8682], ["Ti", 0.4468, 0.8785, 0.635], ["O", 0.3969, 0.3556, 0.7814], ["Ti", 0.6748, 0.4094, 0.6917], ["O", 0.4227, 0.4801, 0.6312], ["O", 0.3312, 0.0981, 0.8774], ["O", 0.1345, 0.3494, 0.6389], ["O", 0.2263, 0.9439, 0.8206], ["Ti", 0.5911, 0.7589, 0.8239], ["O", 0.6646, 0.3777, 0.5618], ["O", 0.6296, 0.5733, 0.4986], ["O", 0.3957, 0.0033, 0.6093], ["O", 0.5749, 0.0582, 0.881], ["O", 0.5406, 0.9612, 0.6728], ["Hf", 0.8597, 0.5567, 0.6488], ["Hf", 0.4168, 0.3308, 0.6736], ["O", 0.7465, 0.329, 0.7327], ["O", 0.8891, 0.8442, 0.8738], ["Ti", 0.6927, 0.2844, 0.6063], ["Hf", 0.3454, 0.415, 0.5704], ["Hf", 0.8629, 0.9047, 0.8124], ["O", 0.8583, 0.7322, 0.6307], ["O", 0.1147, 0.5388, 0.7515], ["Hf", 0.602, 0.5648, 0.908], ["O", 0.1851, 0.4115, 0.8786], ["O", 0.3041, 0.0333, 0.7576], ["Hf", 0.1741, 0.0936, 0.9176], ["Hf", 0.7465, 0.523, 0.5448], ["O", 0.3013, 0.519, 0.8095], ["O", 0.2211, 0.2993, 0.5481], ["O", 0.13, 0.1118, 0.8539], ["O", 0.8828, 0.3046, 0.9682], ["O", 0.4531, 0.1423, 0.8076], ["Ti", 0.9555, 0.056, 0.7343], ["Ti", 0.9038, 0.9466, 0.9149], ["O", 0.3967, 0.2734, 0.6044], ["O", 0.777, 0.0362, 0.9403], ["O", 0.8768, 0.9962, 0.5205], ["O", 0.9299, 0.6716, 0.7055], ["O", 0.9361, 0.187, 0.7812], ["Ti", 0.7373, 0.492, 0.8112], ["O", 0.2177, 0.6271, 0.6773], ["O", 0.7444, 0.2503, 0.8902], ["O", 0.1181, 0.7838, 0.6195], ["Hf", 0.0512, 0.4629, 0.5775], ["O", 0.0646, 0.1259, 0.6198], ["Hf", 0.0013, 0.7942, 0.6682], ["Ti", 0.3009, 0.7442, 0.7113], ["Hf", 0.1176, 0.4758, 0.6865], ["O", 0.863, 0.5284, 0.7715], ["O", 0.1094, 0.1993, 0.959], ["Ti", 0.8246, 0.376, 0.9226], ["Ti", 0.03, 0.6454, 0.7871], ["Hf", 0.4092, 0.0522, 0.7091], ["O", 0.4079, 0.8488, 0.5182], ["O", 0.3171, 0.8385, 0.8929], ["O", 0.4632, 0.0824, 0.5291], ["O", 0.7478, 0.0812, 0.6772], ["O", 0.9423, 0.4667, 0.9108], ["O", 0.5851, 0.3191, 0.6519], ["Hf", 0.8808, 0.0761, 0.6389], ["O", 0.5933, 0.4347, 0.7999], ["Ti", 0.7933, 0.6751, 0.7399]]}, "structure_after_r2scan": {"lattice_angstrom": [[11.771, 0.0, 0.0], [0.0, 11.771, 0.0], [0.0, 0.0, 30.663]], "sites_fractional": [["Al", 0.9925, 0.0333, 0.4856], ["In", 0.2762, 0.2754, 0.4747], ["Al", 0.9705, 0.4867, 0.4755], ["In", 0.293, 0.8004, 0.4737], ["Al", 0.5202, 0.9463, 0.5113], ["In", 0.7536, 0.2779, 0.4699], ["Al", 0.4912, 0.5116, 0.4914], ["In", 0.7212, 0.7204, 0.4707], ["As", 0.1096, 0.374, 0.4322], ["As", 0.3962, 0.1202, 0.4358], ["As", 0.1086, 0.8874, 0.4393], ["As", 0.3862, 0.6285, 0.4346], ["As", 0.5936, 0.3819, 0.4303], ["As", 0.8907, 0.1399, 0.4289], ["As", 0.6046, 0.8811, 0.4361], ["As", 0.8868, 0.6298, 0.4274], ["Al", 0.0058, 0.2533, 0.3811], ["In", 0.2523, 0.0106, 0.3868], ["Al", 0.0059, 0.7569, 0.3846], ["In", 0.2497, 0.5023, 0.3852], ["Al", 0.4942, 0.245, 0.3842], ["In", 0.7501, 0.0015, 0.3867], ["Al", 0.5004, 0.7513, 0.3847], ["In", 0.7442, 0.4954, 0.384], ["As", 0.1142, 0.125, 0.3359], ["As", 0.3858, 0.375, 0.3359], ["As", 0.1142, 0.625, 0.3359], ["As", 0.3858, 0.875, 0.3359], ["As", 0.6142, 0.125, 0.3359], ["As", 0.8858, 0.375, 0.3359], ["As", 0.6142, 0.625, 0.3359], ["As", 0.8858, 0.875, 0.3359], ["Al", 0.0, 0.0, 0.2879], ["In", 0.25, 0.25, 0.2879], ["Al", 0.0, 0.5, 0.2879], ["In", 0.25, 0.75, 0.2879], ["Al", 0.5, 0.0, 0.2879], ["In", 0.75, 0.25, 0.2879], ["Al", 0.5, 0.5, 0.2879], ["In", 0.75, 0.75, 0.2879], ["As", 0.1142, 0.375, 0.2399], ["As", 0.3858, 0.125, 0.2399], ["As", 0.1142, 0.875, 0.2399], ["As", 0.3858, 0.625, 0.2399], ["As", 0.6142, 0.375, 0.2399], ["As", 0.8858, 0.125, 0.2399], ["As", 0.6142, 0.875, 0.2399], ["As", 0.8858, 0.625, 0.2399], ["Al", 0.0, 0.25, 0.1919], ["In", 0.25, 0.0, 0.1919], ["Al", 0.0, 0.75, 0.1919], ["In", 0.25, 0.5, 0.1919], ["Al", 0.5, 0.25, 0.1919], ["In", 0.75, 0.0, 0.1919], ["Al", 0.5, 0.75, 0.1919], ["In", 0.75, 0.5, 0.1919], ["As", 0.1142, 0.125, 0.144], ["As", 0.3858, 0.375, 0.144], ["As", 0.1142, 0.625, 0.144], ["As", 0.3858, 0.875, 0.144], ["As", 0.6142, 0.125, 0.144], ["As", 0.8858, 0.375, 0.144], ["As", 0.6142, 0.625, 0.144], ["As", 0.8858, 0.875, 0.144], ["Al", 0.0055, 0.9978, 0.097], ["In", 0.2486, 0.2484, 0.0935], ["Al", 0.0014, 0.4991, 0.0931], ["In", 0.2601, 0.7338, 0.0955], ["Al", 0.5059, 0.9967, 0.0968], ["In", 0.7582, 0.244, 0.0947], ["Al", 0.5007, 0.4955, 0.0981], ["In", 0.7529, 0.7468, 0.0956], ["As", 0.1175, 0.3794, 0.0419], ["As", 0.3952, 0.1177, 0.0484], ["As", 0.1125, 0.8645, 0.0507], ["As", 0.4064, 0.6206, 0.0479], ["As", 0.6098, 0.3667, 0.0504], ["As", 0.9031, 0.1221, 0.046], ["As", 0.6107, 0.8661, 0.0459], ["As", 0.8845, 0.627, 0.0413], ["Al", 0.0079, 0.2501, 0.9926], ["In", 0.2867, 0.9499, 0.0115], ["Al", 0.9933, 0.7691, 0.9947], ["In", 0.3007, 0.4659, 0.0018], ["Al", 0.4933, 0.2534, 0.9974], ["In", 0.7736, 0.9744, 0.0074], ["Al", 0.5054, 0.7741, 0.9821], ["In", 0.697, 0.5366, 0.0081], ["O", 0.1307, 0.8188, 0.7114], ["O", 0.0553, 0.5293, 0.5183], ["O", 0.5816, 0.6483, 0.9644], ["O", 0.8518, 0.0579, 0.8479], ["O", 0.0145, 0.569, 0.8357], ["O", 0.1145, 0.0535, 0.7203], ["O", 0.9439, 0.4462, 0.6909], ["O", 0.7052, 0.4587, 0.9446], ["O", 0.2959, 0.0056, 0.947], ["O", 0.2222, 0.5328, 0.5816], ["Ti", 0.6673, 0.1275, 0.9179], ["Ti", 0.804, 0.1997, 0.8317], ["O", 0.094, 0.3175, 0.7239], ["O", 0.9677, 0.2698, 0.8637], ["Ti", 0.5602, 0.0226, 0.8144], ["O", 0.5271, 0.8888, 0.9456], ["O", 0.6737, 0.5948, 0.6009], ["O", 0.6479, 0.9224, 0.5433], ["Hf", 0.4511, 0.5326, 0.7725], ["Hf", 0.6821, 0.9637, 0.7112], ["Hf", 0.5387, 0.2746, 0.7726], ["O", 0.6812, 0.8933, 0.8121], ["O", 0.5698, 0.7843, 0.613], ["O", 0.7035, 0.1506, 0.5121], ["O", 0.4539, 0.5571, 0.5501], ["O", 0.0944, 0.7284, 0.9572], ["O", 0.1276, 0.7436, 0.7993], ["O", 0.9519, 0.1713, 0.6903], ["Ti", 0.1638, 0.9225, 0.7567], ["O", 0.8165, 0.3542, 0.8102], ["O", 0.4489, 0.6871, 0.8101], ["Hf", 0.2899, 0.7737, 0.8256], ["Ti", 0.4593, 0.1287, 0.5812], ["O", 0.8118, 0.9448, 0.6018], ["O", 0.49, 0.2039, 0.7161], ["Hf", 0.4271, 0.9581, 0.9032], ["O", 0.4142, 0.6407, 0.7226], ["O", 0.3958, 0.3411, 0.9749], ["O", 0.9414, 0.9447, 0.6806], ["Ti", 0.0997, 0.201, 0.5636], ["O", 0.3018, 0.809, 0.7601], ["O", 0.0908, 0.1093, 0.5172], ["O", 0.3946, 0.3955, 0.5058], ["O", 0.4692, 0.9048, 0.8338], ["O", 0.2855, 0.4109, 0.7093], ["O", 0.6722, 0.6499, 0.7863], ["Hf", 0.5032, 0.6143, 0.6062], ["Ti", 0.0537, 0.211, 0.8189], ["O", 0.6126, 0.7156, 0.8747], ["O", 0.3512, 0.8815, 0.6829], ["Ti", 0.0328, 0.4314, 0.8618], ["O", 0.3506, 0.7851, 0.98], ["O", 0.0143, 0.9555, 0.78], ["O", 0.7797, 0.7041, 0.5364], ["O", 0.8137, 0.9967, 0.7544], ["O", 0.9944, 0.3043, 0.5605], ["O", 0.7729, 0.3916, 0.6408], ["O", 0.3043, 0.1725, 0.6774], ["O", 0.4588, 0.5064, 0.8815], ["O", 0.8886, 0.7482, 0.7814], ["Ti", 0.2104, 0.6622, 0.6188], ["Hf", 0.2455, 0.7177, 0.9347], ["O", 0.524, 0.4218, 0.7182], ["O", 0.7223, 0.7985, 0.7131], ["O", 0.5515, 0.004, 0.7518], ["Ti", 0.3007, 0.5126, 0.8773], ["O", 0.888, 0.5103, 0.5827], ["O", 0.0478, 0.5647, 0.6325], ["O", 0.8887, 0.8569, 0.9705], ["O", 0.0537, 0.3708, 0.8015], ["O", 0.6026, 0.143, 0.5961], ["O", 0.8417, 0.4297, 0.4968], ["O", 0.8136, 0.1753, 0.5911], ["O", 0.0462, 0.9771, 0.9199], ["O", 0.5859, 0.1795, 0.9616], ["O", 0.2359, 0.6513, 0.8703], ["Ti", 0.2844, 0.0898, 0.8177], ["Hf", 0.9194, 0.3652, 0.7489], ["Hf", 0.7349, 0.7931, 0.588], ["O", 0.6668, 0.1702, 0.8054], ["O", 0.2109, 0.2234, 0.7953], ["Hf", 0.1286, 0.198, 0.675], ["O", 0.7282, 0.5619, 0.6948], ["O", 0.3616, 0.7227, 0.6215], ["O", 0.2854, 0.553, 0.9388], ["Hf", 0.2219, 0.389, 0.7715], ["Ti", 0.7557, 0.0482, 0.5474], ["O", 0.7306, 0.5169, 0.8652], ["Ti", 0.4476, 0.877, 0.633], ["O", 0.3949, 0.3561, 0.7819], ["Ti", 0.674, 0.4077, 0.6899], ["O", 0.422, 0.4768, 0.6303], ["O", 0.329, 0.0931, 0.8751], ["O", 0.1406, 0.3463, 0.638], ["O", 0.2252, 0.9369, 0.819], ["Ti", 0.5898, 0.7591, 0.8212], ["O", 0.6648, 0.3739, 0.5604], ["O", 0.6299, 0.5714, 0.4976], ["O", 0.3948, 0.9979, 0.6056], ["O", 0.573, 0.0566, 0.8793], ["O", 0.54, 0.9638, 0.6702], ["Hf", 0.8604, 0.5546, 0.6467], ["Hf", 0.4155, 0.3282, 0.6721], ["O", 0.7489, 0.3298, 0.7305], ["O", 0.8848, 0.8427, 0.8717], ["Ti", 0.6924, 0.281, 0.6049], ["Hf", 0.3465, 0.4132, 0.5691], ["Hf", 0.861, 0.9042, 0.8107], ["O", 0.8598, 0.7291, 0.6282], ["O", 0.1066, 0.5333, 0.7498], ["Hf", 0.6018, 0.5659, 0.9059], ["O", 0.1841, 0.4073, 0.8742], ["O", 0.3015, 0.0295, 0.7561], ["Hf", 0.1706, 0.0887, 0.9155], ["Hf", 0.7471, 0.5196, 0.5431], ["O", 0.2985, 0.5253, 0.8052], ["O", 0.2183, 0.3026, 0.5474], ["O", 0.1265, 0.1059, 0.8515], ["O", 0.8827, 0.3014, 0.9674], ["O", 0.4505, 0.1394, 0.8055], ["Ti", 0.954, 0.0539, 0.7319], ["Ti", 0.901, 0.9358, 0.9162], ["O", 0.3967, 0.2701, 0.6027], ["O", 0.7773, 0.0317, 0.9387], ["O", 0.88, 0.9958, 0.5192], ["O", 0.9288, 0.6702, 0.7032], ["O", 0.935, 0.1861, 0.7785], ["Ti", 0.7372, 0.4925, 0.8085], ["O", 0.2163, 0.6256, 0.6768], ["O", 0.7442, 0.2474, 0.8891], ["O", 0.1168, 0.7804, 0.6172], ["Hf", 0.0532, 0.4605, 0.5747], ["O", 0.0648, 0.1243, 0.618], ["Hf", 0.0004, 0.7924, 0.6658], ["Ti", 0.3051, 0.7418, 0.708], ["Hf", 0.118, 0.4728, 0.6849], ["O", 0.8622, 0.5292, 0.7685], ["O", 0.1074, 0.1956, 0.9566], ["Ti", 0.8235, 0.3716, 0.9222], ["Ti", 0.0226, 0.6409, 0.7844], ["Hf", 0.4096, 0.0502, 0.7085], ["O", 0.4126, 0.8482, 0.5168], ["O", 0.321, 0.8295, 0.8897], ["O", 0.4667, 0.0823, 0.527], ["O", 0.7489, 0.0804, 0.6748], ["O", 0.9408, 0.4614, 0.9084], ["O", 0.5843, 0.3158, 0.6507], ["Hf", 0.882, 0.0743, 0.6364], ["O", 0.5925, 0.4359, 0.7972], ["Ti", 0.7898, 0.676, 0.7369]]}, "definitions": "The barrier for holes is the channel's valence edge less the insulator's, and that for electrons is the insulator's conduction edge less the channel's. By our own rule, the glass's valence edge passes over one filled level for every 20 anions, which in oxides usually puts it 0.2 to 0.7 eV under the highest, and with nitrogen can put it further. Its conduction edge passes over up to as many empty levels that are spread over fewer than ten atoms.", "run_times": ["r²SCAN and HSE06 on the channel's crystal in our DFT code (8 atoms): 322 s on 16 vCPUs (Intel Xeon).", "melt, quench and vibrations of the glass with PET-MAD, 6 runs (102 atoms): 2,140 to 2,190 s each on 4 vCPUs (AMD EPYC).", "r²SCAN relaxation of the glass in our DFT code, 6 runs (102 atoms): 198 to 529 s each on 16 vCPUs (AMD EPYC, Intel Xeon).", "levels of the glass in our DFT code, once with HSE06 and twice with dielectric-dependent PBE0, 6 runs (102 atoms): 435 to 1,007 s each on 16 vCPUs (AMD EPYC, Intel Xeon).", "melt and quench of the insulator on the channel with PET-MAD, 10 runs (238 atoms): 1,167 to 1,710 s each on 16 vCPUs (AMD EPYC).", "r²SCAN relaxation of the stack in our DFT code, 10 runs (238 atoms): 309 to 554 s each on 16 vCPUs (AMD EPYC, Intel Xeon)."]}